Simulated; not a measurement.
{"formula": "Pb2ZrTiO6", "space_group": "Pm", "property": "Bader charges", "method": {"name": "r²SCAN, with Bader's analysis of the density", "program": "our DFT code", "known_error": "In our tests on over 100 crystals, our DFT code's and VASP's mean charges of an element differed by 0.01 e in the median, and by about 0.3 e at most, in perchlorates, where our DFT code's match a calculation with all the electrons."}, "notes": ["Sites are numbered by element in the order of the structure's list, and are given only where an element's atoms differ by 0.05 e or more.", "A Bader charge is not an oxidation state: in a salt it's usually smaller, and in an alloy it also counts how the atoms share the space.", "Our own script averages the atoms' charges, and gives any maximum of the density on a bond between two like atoms of a non-metal or metalloid to those atoms.", "The values leave out spin–orbit coupling.", "The remaining notes are on the crystal's structure and ground state.", "The gap in r²SCAN is typically 20 to 30% too narrow, by our tests.", "With spin–orbit coupling a gap in r²SCAN is usually too narrow, so it needn't be nearer the real one than the gap without."], "caution": "The crystal's structure or ground state is in some doubt; see the notes after the results.", "values": {"mean_charges_e": {"Pb": 1.4, "Zr": 2.64, "Ti": 2.31, "O": -1.29}, "charges_of_unlike_sites_e": {"O1": -1.31, "O2": -1.35, "O3": -1.34, "O4": -1.34, "O5": -1.33, "O6": -1.21, "O7": -1.3, "O8": -1.31, "O9": -1.23, "O10": -1.17, "O11": -1.27, "O12": -1.27, "O13": -1.31, "O14": -1.2, "O15": -1.32, "O16": -1.3, "O17": -1.31, "O18": -1.3, "O19": -1.31, "O20": -1.3}, "mean_basin_volumes_Å3": {"Pb": 20.5, "Zr": 10.1, "Ti": 7.2, "O": 13.2}}, "structure": {"cell": {"a": 8.503, "b": 7.999, "c": 8.078, "beta": 90.84}, "sites": [["Pb", "2c", 0, 0.2415, 0], ["Pb", "2c", -0.0015, 0.25, 0.4959], ["Pb", "2c", 0.5007, 0.2615, 0.4996], ["Pb", "2c", 0.4985, 0.2661, -0.0042], ["Zr", "1a", 0.2813, 0, 0.2325], ["Zr", "1a", 0.2825, 0, 0.7335], ["Zr", "1a", 0.7782, 0, 0.7344], ["Zr", "1b", 0.7793, 0.5, 0.2343], ["Ti", "1a", 0.7735, 0, 0.2361], ["Ti", "1b", 0.2739, 0.5, 0.2429], ["Ti", "1b", 0.2676, 0.5, 0.74], ["Ti", "1b", 0.7783, 0.5, 0.7367], ["O", "1a", 0.0519, 0, 0.2161], ["O", "1a", 0.0479, 0, 0.7321], ["O", "1a", 0.3282, 0, 0.9813], ["O", "1a", 0.3175, 0, 0.4806], ["O", "1a", 0.5477, 0, 0.7182], ["O", "1a", 0.5648, 0, 0.2332], ["O", "1a", 0.8192, 0, 0.4724], ["O", "1a", 0.8107, 0, 0.9886], ["O", "1b", 0.0629, 0.5, 0.2282], ["O", "1b", 0.0627, 0.5, 0.7277], ["O", "1b", 0.3138, 0.5, 0.9741], ["O", "1b", 0.3119, 0.5, 0.4768], ["O", "1b", 0.549, 0.5, 0.2232], ["O", "1b", 0.5694, 0.5, 0.7229], ["O", "1b", 0.8205, 0.5, 0.4879], ["O", "1b", 0.8152, 0.5, 0.9735], ["O", "2c", 0.3165, 0.2621, 0.7241], ["O", "2c", 0.3152, 0.2611, 0.2226], ["O", "2c", 0.8173, 0.2426, 0.2282], ["O", "2c", 0.817, 0.2589, 0.7246]], "relaxed_in": "r²SCAN", "starting_structure": "a calculated one from the Open Quantum Materials Database"}, "ground_state": {"method": "r²SCAN", "program": "our DFT code", "energy_above_hull_meV_per_atom": 30, "magnetic_order": "none"}, "notes_on_the_results": {"notes": ["The remaining notes are on the crystal's structure and ground state.", "The crystal's relaxation moved far from the starting structure.", "Another structure of this formula, one from the Materials Project in space group P4mm, lies 8 meV per atom below the crystal.", "The ground state's band edges weren't searched for again with spin–orbit coupling, so its gap with that may be too wide."]}, "run_times": {"this_property": ["Our DFT code, r²SCAN single point with Bader charges (40 atoms, 90 k-points): 49 s on 16 vCPUs (AMD EPYC)."]}}